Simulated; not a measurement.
{"formula": "SrCaTi2O6", "space_group": "Pmc2_1", "property": "Pockels effect", "method": {"name": "r²SCAN perturbation theory for χ⁽²⁾, the Raman tensors, the Born charges and the vibrations at Γ, in a clamped cell at 0 K and at low optical frequency", "program": "The DFT code, with our own scripts for combining those by Veithen, Gonze and Ghosez's formula", "known_error": "The error of these figures isn't known, since our tests against measurement counted no such run."}, "notes": ["The remaining notes are on the crystal's structure and ground state.", "The gap in r²SCAN is typically 20 to 30% too narrow, by our tests."], "structure": {"cell": {"a": 7.712, "b": 5.474, "c": 5.499}, "sites": [["Sr", "2a", 0, 0.2512, 0], ["Ca", "2b", 0.5, 0.2449, 0.0496], ["Ti", "4c", 0.255, 0.2541, 0.5239], ["O", "2a", 0, 0.2049, 0.5101], ["O", "2b", 0.5, 0.3168, 0.4894], ["O", "4c", 0.2286, 0.4738, 0.2286], ["O", "4c", 0.287, 0.0289, 0.783]], "relaxed_in": "r²SCAN", "starting_structure": "a calculated one from the Alexandria database"}, "values": {"largest_r_pm_per_V": null, "largest_n3r_pm_per_V": null, "largest_n3r_over_the_permittivity_along_the_field_pm_per_V": null}, "ground_state": {"method": "r²SCAN", "program": "dft", "energy_above_hull_meV_per_atom": 13, "magnetic_order": "none"}, "notes_on_the_results": {"notes": ["This run failed a check, so its figures are only in these notes, as calculated, and aren't given as values. The clamped permittivity, which follows the same vibrations, rests on a polar vibration so soft, at 63 cm⁻¹, that a small error in the forces would change it by more than a fifth. That vibration's kinetic energy is 75% O and 19% Ti.", "The electrons' response keeps r²SCAN's own gap, which is about 2.8 eV on its k-mesh, though a mesh can miss the band edges. The cell is clamped, as above its acoustic resonances, so the part that a piezoelectric strain adds is left out.", "r in pm/V, with its electrons' and its ions' parts in brackets, and x, y and z along a, b and c: r₅₁ = +104 (+0.82, +103), r₃₃ = +47.3 (+2.10, +45.2), r₄₂ = +36.7 (+0.79, +35.9), r₂₃ = +23.1 (+0.77, +22.4), r₁₃ = +18.6 (+0.79, +17.8), and symmetry gives the rest.", "The largest coefficient for any polarisation of the light and direction of the field is 109 pm/V, for light polarised at θ = 44° from z and φ = 0° from x, and a field at θ = 72° from z and φ = 0° from x. The clamped permittivity along that field is 450.", "Of that coefficient, taken as positive, the electrons give +1.24 pm/V and the ions +108. The ions' largest part comes from the vibration at 63 cm⁻¹ (+89.5 pm/V, with its kinetic energy 75% on O and 19% on Ti). An assumed error of 0.06 eV/Å² in the force constants could change the largest r by about 19.3 pm/V.", "The electrons' refractive index n at low frequency is 2.350 for light polarised along a, 2.341 along b and 2.308 along c. A field E changes the refractive index n by −n³rE/2.", "The product n³r reaches 1374 pm/V, for about the same light and field as r.", "The ratio of n³r to the clamped permittivity along the field reaches 8.37 pm/V, for light polarised at θ = 20° from z and φ = 0° from x, and a field at θ = 6° from z and φ = 0° from x. There n is 2.313, the clamped permittivity is 75.3, and r is 51.0 pm/V, of which the electrons give +2.00 pm/V and the ions +49.0. The ions' largest parts come from the vibrations at 179 cm⁻¹ (+15.1 pm/V, with its kinetic energy 47% on O, 35% on Ca and 16% on Sr) and 208 cm⁻¹ (+8.34 pm/V, with 40% on O, 35% on Ti and 25% on Ca)."]}, "run_times": {"this_property": ["r²SCAN DFPT Raman tensors and χ⁽²⁾ with their ground state (20 atoms, 75 k-points, further k-points of its own for the field's response): 3.5 min on 16 vCPUs (Intel Xeon).", "r²SCAN DFPT Γ-point phonons, permittivity and Born charges with their ground state (20 atoms, 72 k-points, further k-points of its own for the field's response): 68 s on 16 vCPUs (AMD EPYC).", "r²SCAN DFPT Γ-point phonons with their ground state (20 atoms, 240 k-points): 2.2 min on 16 vCPUs (AMD EPYC).", "Together these used 1.8 vCPU-hours."]}}